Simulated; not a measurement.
{"formula": "Zr4InC2P", "space_group": "P-6m2", "property": "plasma frequency and Fermi velocity", "method": {"name": "r²SCAN", "program": "The DFT code and BoltzTraP2 26.3.1", "known_error": "In our tests on 28 metals, its plasma frequencies missed the measured ones by 13% in the median and were mostly too high, most of all in the magnets Fe and FeSn, at 1.7 and 2.6 times the measured."}, "notes": ["BoltzTraP2 interpolated the bands from 300 irreducible k-points. The sums over the Fermi surface are at 300 K, without spin–orbit coupling. The plasma frequency is Drude's, unscreened. All electrons are taken to have one mean free path λ, which isn't calculated. Correlations that make electrons heavier are left out."], "structure": {"cell": {"a": 3.417, "c": 13.573}, "sites": [["Zr", "2g", 0, 0, 0.3684], ["Zr", "2h", "1/3", "2/3", 0.1828], ["In", "1a", 0, 0, 0], ["C", "2i", "2/3", "1/3", 0.2719], ["P", "1d", "1/3", "2/3", 0.5]], "relaxed_in": "r²SCAN", "starting_structure": "a calculated one from the Open Quantum Materials Database"}, "values": {"plasma_frequency_eV": 3.76, "rms_fermi_velocity_1e5_m_per_s": 4.91, "resistivity_times_mean_free_path_1e-16_ohm_m2": 17.9, "lowest_plasma_frequency_eV": 1.45, "highest_plasma_frequency_eV": 4.49, "resistivity_times_mean_free_path_along_best_axis_1e-16_ohm_m2": 12.7, "resistivity_times_mean_free_path_along_worst_axis_1e-16_ohm_m2": 102}, "ground_state": {"method": "r²SCAN", "program": "dft", "energy_above_hull_meV_per_atom": 51, "magnetic_order": "none"}, "notes_on_the_results": {"notes": ["The plasma frequency is 4.49 eV in the ab plane and 1.45 along c, with a root mean square of 3.76. On their own k-mesh, these sums have 0.38 states per eV and atom at the Fermi level.", "The resistivity times λ is 12.7 × 10⁻¹⁶ Ω m² in the ab plane and 102 along c, with a harmonic mean of 17.9."]}, "run_times": {"this_property": ["r²SCAN single point with band energies, 2 runs (8 atoms, 432 k-points): 15 s (bands at 72 k-points) and 24 s (bands at 120 k-points) on 4 vCPUs (AMD EPYC).", "r²SCAN single point with band energies, 3 runs (8 atoms, 432 k-points): from 10 s (bands at 300 k-points) to 13 s (bands at 320 k-points) on 16 vCPUs (AMD EPYC), summing to 34 s.", "BoltzTraP2, band interpolation and Boltzmann transport, 3 runs (8 atoms, 5 bands): from 4 s (72 irreducible k-points) to 4 s (300 irreducible k-points) on 4 vCPUs (Intel Xeon), summing to 12 s.", "Together these used 12 vCPU-minutes."]}}